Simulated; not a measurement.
{"formula": "SrBi6O4(PO4)4", "space_group": "P-1", "property": "point defect", "of": {"defect": "Cl on O's site", "site": ["O", "2i", 0.3226, 0.9057, 0.9011]}, "method": {"name": "HSE06 supercell at one k-point, with the atoms held where r²SCAN left them after a search in PBEsol, and corrected for its size", "program": "VASP 6.6.1, with our DFT code for the band gap and the permittivities, and pydefect 0.10.1 for the correction", "known_error": "Twenty donors' levels were 0.13 eV from measured ones on average, but the eight deeper than 0.1 eV were 0.3 off and the worst 1.2."}, "notes": ["Only the nearest neighbours are listed, so longer bonds may be left out.", "In such a compound of Bi, HSE06's gap may be too wide as well as too narrow, and the levels' depths err with it.", "The remaining notes are on the crystal's structure and ground state.", "With spin–orbit coupling a gap in r²SCAN is usually too narrow, so it needn't be nearer the real one than the gap without."], "values": {"host_band_gap_eV": 4.93, "stable_charges": [1, -1], "further_charges_may_be_stable": true, "transition_levels": [{"charges": "+1/-1", "above_valence_band_eV": 4.07, "below_conduction_band_eV": 0.86}]}, "structure": {"cell": {"a": 6.979, "b": 7.625, "c": 9.215, "alpha": 107.25, "beta": 93.22, "gamma": 112.18}, "sites": [["Sr", "1a", 0, 0, 0], ["Bi", "2i", 0.1941, 0.6954, 0.6731], ["Bi", "2i", 0.3322, 0.1262, 0.5102], ["Bi", "2i", 0.4352, 0.7892, 0.0837], ["P", "2i", 0.0475, 0.2684, 0.7581], ["P", "2i", 0.3456, 0.3982, 0.2576], ["O", "2i", 0.0477, 0.7891, 0.4142], ["O", "2i", 0.1228, 0.8269, 0.1556], ["O", "2i", 0.1288, 0.261, 0.2782], ["O", "2i", 0.1493, 0.5005, 0.8333], ["O", "2i", 0.2123, 0.1779, 0.76], ["O", "2i", 0.3226, 0.9057, 0.9011], ["O", "2i", 0.353, 0.3261, 0.0844], ["O", "2i", 0.3737, 0.6196, 0.314], ["O", "2i", 0.4449, 0.9702, 0.6343], ["O", "2i", 0.4805, 0.6218, 0.6457]], "relaxed_in": "r²SCAN", "starting_structure": "a measured one from the Crystallography Open Database"}, "ground_state": {"method": "r²SCAN", "program": "our DFT code", "energy_above_hull_meV_per_atom": 0, "magnetic_order": "none"}, "notes_on_the_results": {"notes": ["Charges from +1 to −1 were calculated, in a supercell of 93 atoms whose images lie 10.1 Å apart. There, at one mean-value k-point, away from Γ, VASP relaxed 13 defect structures with PBEsol, and then, with r²SCAN, the best at each charge that the defect held. A relaxation stops, often at its first step in the second functional, once it is predicted to gain under 4 meV more in the first or 8 meV in the second, and that gain is counted. One that runs out of steps may have up to 50 meV left. The size correction (after Kumagai and Oba) uses a static permittivity of 17 to 58 by axis. Of three sites it is on the one that is lowest at a charge of +1, by 0.96 and 1.07 eV in PBEsol. Its other charges were started only there, and on another site its levels may differ. Of the ten sites that O has, only three were calculated.", "VASP then ran HSE06 on four of the defect's structures and on the perfect cell, with the atoms held. Those are the states that were stable in r²SCAN or might become so, and the hybrid hasn't tested any other charge. The valence-band top is the perfect cell's highest level, moved by r²SCAN's step from its k-point to the true top, and the gap of 4.9 eV is HSE06's by our DFT code. These values leave out spin–orbit coupling, which narrows the ground state's gap by 0.55 eV.", "As the Fermi level rises through the gap, the defect's charge goes from +1 to −1. (+1/−1) lies 4.07 eV above the valence-band top and 0.86 eV below the conduction-band bottom. It takes more than one electron at once, but there the charge 0 lies 0.09 eV higher, so near that a negative U isn't shown.", "Counting from the valence-band top, the study from r²SCAN's energies, in the same gap, has (+1/0) at 3.79 eV; (0/−1) unsettled at 4.44 eV. That study's energy at a charge of 0 isn't plain r²SCAN's, whose self-interaction tends to spread a carrier. The trapped electron's energy is taken from its orbital, as calculated in the same structure without that carrier.", "At a charge of +1, it has 3 Bi at 2.51 to 2.80 Å, 5 O at 2.73 to 3.03 Å and 1 Sr at 2.83 Å, where O had 3 Bi at 2.12 to 2.35 Å, 5 O at 2.60 to 3.07 Å and 1 Sr at 2.74 Å. At a charge of −1, it has 3 Bi at 2.62 to 2.78 Å, 1 Sr at 2.67 Å and 7 O at 2.72 to 3.08 Å, where O had 3 Bi at 2.12 to 2.35 Å, 7 O at 2.60 to 3.07 Å and 1 Sr at 2.74 Å, and lies 0.3 Å off the site.", "With self-interaction taken out, the study in r²SCAN traps an electron 1.14 eV from the conduction-band bottom, at a charge of 0. Methods can differ by half an eV or more on such a carrier, even on one structure.", "The remaining notes are on the crystal's structure and ground state.", "Without spin–orbit coupling, a wide gap in r²SCAN of an oxide of Bi is typically within about 10% of the measured edge of absorption."]}, "run_times": {"this_property": ["Our DFT code, r²SCAN single point (31 atoms, 24 k-points): 7 s on 16 vCPUs (AMD EPYC).", "Our DFT code, HSE06 single point with band energies (31 atoms, 18 k-points, bands at 4 k-points): 3.6 min on 16 vCPUs (AMD EPYC).", "Our DFT code, r²SCAN single point with band energies (31 atoms, 60 k-points, bands at 4 k-points): 19 s on 16 vCPUs (AMD EPYC).", "Our DFT code, r²SCAN DFPT Γ-point phonons, permittivity and Born charges with their ground state (31 atoms, 24 k-points, further k-points of its own for the field's response): 2.0 min on 16 vCPUs (AMD EPYC).", "pydefect, finite-size charge corrections, 20 runs: 2 to 5 s each on 4 vCPUs, summing to 53 s.", "Its runs, timed or not, include those on the perfect crystal, and the semilocal search for the defect's structures."]}}